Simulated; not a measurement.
{"material": "amorphous SiO₂/largely crystalline HfO₂ with an oxide layer of 75% Cs and 25% Ga", "family": "dipole layers between amorphous silica and largely crystalline hafnia", "design": {"dopant": "Ga", "codopant": "Cs", "share": 75}, "added_cations_1e14_per_cm2": {"Cs": 5.44, "Ga": 1.81}, "method": "Learned potentials made this structure. NEP89 quenched the two films, and PET-MAD relaxed them, and then, with every mass set to 25 u, melted the middle of the stack at 5000 K, held it at 3200 K for 4.5 ps, cooled it to 1400 K in 9 ps and then to 100 K, and relaxed it. r²SCAN at 500 eV (PAW, Γ point, dipole correction) then relaxed it for up to 12 steps, towards 0.12 eV/Å. Atoms tagged 0 stayed where the potentials put them, and those tagged 2 moved as one body. The undoped stacks' and crystalline oxides' values were calculated beforehand in the DFT code, with the same PAW files. A threshold shift is the vacuum step of a blank, which is the same stack with a layer of HfO₂, less this stack's.", "check_against_measurements": "This method missed its check: for six elements, differences between mean shifts were 0.32 V off, where 0.25 was allowed and predicting no change gives 0.44. That supports a large change's direction, and not its size. The other quantities are unchecked. No measured shift was compared for Cs. No measured shift was compared for Ga.", "limits": "There is no silicon channel, gate metal or fixed charge, and the layer was put at the interface by hand. The potentials have no explicit long-range electrostatics. PET-MAD's energies favour large dipoles more than r²SCAN's do, so it probably exaggerates differences between layers. The slab's free faces can set its gap. The melt's height is fixed by an assumed volume for each oxide, which the added thickness mostly repeats.", "note": "This is one small glass. Its step scatters from glass to glass by 0.6 to 1.2 V, depending on the layer, so only the mean of many is a prediction. A state's shares are as the DFT code divides it among the atoms, and another division would give other shares.", "zero_of_the_shifts": "The blank only adds HfO₂ to HfO₂, which should shift nothing, yet its vacuum step lies 0.26 ± 0.05 V from that of the stack with no layer, for an unknown cause. So the zero of these shifts is unsure by about that much, and those from the blank were mostly more negative than the measured ones.", "threshold_shift_of_all_cells_V": {"mean": -1.679, "standard_error": 0.126, "cells": 123, "mean_from_the_stack_with_no_layer": -1.419}, "r2SCAN": {"vacuum_step_hafnia_less_silica_eV": 0.743, "slab_gap_eV": 3.219, "highest_filled_state_shares": {"O": 0.95, "Si": 0.0, "Hf": 0.05, "Cs": 0.0, "Ga": 0.0}, "lowest_empty_state_shares": {"O": 0.61, "Si": 0.14, "Hf": 0.03, "Cs": 0.09, "Ga": 0.13}, "threshold_shift_V": -2.568, "largest_force_left_eV_per_angstrom": 0.31, "dopants": {"Cs": {"effective_coordination_number": 5.54, "oxygen_bond_angstrom": 3.113, "share_of_its_oxygens_on_Si": 0.82, "share_of_its_oxygens_on_Hf": 0.25}, "Ga": {"effective_coordination_number": 3.44, "oxygen_bond_angstrom": 1.817, "share_of_its_oxygens_on_Si": 0.67, "share_of_its_oxygens_on_Hf": 0.17}}, "Si_O_Si_bridges": 43, "oxygens_on_one_Si": 10, "O_O_bonds": 0}, "structure_from_the_learned_potentials": {"cell_angstrom": [10.5, 10.5, 30.0], "elements": "O Si O O O O O O Si Si O O O Si O O O Si O O Si O O O Si Si O Si Si Si Si O O O O O O Si Si O Si O Si O O O O O Si Si O O O Si O O O Si O O Si O Si O O Si Si O O O O O Hf O O O Hf O O O O O O O O O Hf O Hf O O O O O O O Hf O O O O O Hf O Hf O O O Hf O Hf Hf Hf O O O Hf O Hf Hf O O O Hf Hf O Hf O Hf O O Hf O O O Hf O Hf Hf Hf O Hf O O O Cs O Ga Cs O Cs Cs Ga O Cs Cs O O", "tags": "11000011000111110101000110110001100010001001010111000100100101010110100021211122221122221212212211122111121222221212111121122122212211111212211111111111111111", "positions_angstrom": [[8.581, 3.044, 11.658], [0.831, 1.076, 9.343], [7.84, 9.416, 5.7], [8.157, 5.403, 7.489], [1.144, 0.239, 5.947], [3.814, 4.537, 5.687], [7.052, 9.172, 10.341], [6.403, 1.02, 9.874], [5.002, 1.686, 6.222], [2.759, 5.348, 6.65], [5.724, 2.92, 5.476], [1.818, 0.067, 10.153], [4.412, 9.757, 9.983], [3.203, 10.286, 11.056], [7.064, 5.117, 11.337], [3.668, 1.012, 11.906], [7.448, 3.324, 8.998], [8.581, 4.633, 11.405], [1.737, 1.59, 8.069], [8.263, 8.886, 12.588], [8.158, 5.497, 5.862], [0.932, 2.723, 5.749], [3.029, 6.828, 6.068], [9.266, 4.94, 9.929], [10.134, 6.408, 13.609], [9.995, 9.21, 8.752], [9.649, 8.706, 10.254], [9.743, 1.861, 11.715], [6.322, 9.556, 6.266], [4.019, 7.942, 6.684], [8.679, 4.283, 8.54], [5.0, 5.848, 10.107], [9.278, 5.357, 12.685], [1.177, 5.092, 6.549], [6.14, 9.698, 7.884], [0.122, 8.522, 5.704], [8.858, 0.524, 11.345], [4.744, 5.787, 8.546], [5.435, 4.437, 5.931], [9.903, 0.354, 8.802], [5.506, 4.668, 11.153], [5.652, 0.36, 5.606], [0.051, 3.935, 6.327], [4.805, 4.634, 12.54], [9.838, 3.474, 7.721], [5.253, 3.323, 10.204], [8.956, 8.503, 7.74], [8.954, 9.536, 17.259], [8.455, 9.487, 11.108], [6.109, 2.426, 9.153], [4.578, 7.365, 8.121], [5.369, 8.294, 5.852], [9.338, 4.465, 5.373], [7.819, 10.352, 16.457], [8.583, 6.984, 5.462], [2.973, 9.179, 6.593], [0.259, 2.165, 10.408], [1.333, 9.26, 6.55], [5.412, 1.902, 7.768], [10.45, 1.932, 13.1], [9.041, 8.372, 6.118], [6.409, 9.5, 16.481], [1.845, 1.586, 6.449], [0.652, 7.11, 12.595], [5.596, 4.886, 7.493], [9.157, 9.102, 13.957], [5.934, 10.005, 9.48], [3.397, 1.702, 6.04], [7.722, 1.397, 17.05], [3.217, 5.222, 8.233], [0.969, 8.95, 8.107], [6.674, 5.241, 5.232], [6.587, 7.665, 24.341], [1.752, 4.377, 19.518], [0.044, 5.926, 24.715], [1.61, 0.864, 19.057], [8.497, 9.182, 19.178], [9.34, 2.461, 21.059], [2.486, 9.422, 24.762], [5.29, 9.414, 24.711], [2.804, 4.167, 22.938], [0.085, 4.178, 22.751], [4.122, 9.596, 21.051], [9.759, 7.57, 19.129], [2.486, 5.917, 24.756], [8.06, 0.668, 22.95], [6.586, 0.665, 24.338], [7.732, 9.419, 24.768], [0.164, 4.022, 20.657], [0.091, 0.669, 22.754], [6.675, 2.252, 20.31], [0.036, 2.43, 24.705], [2.81, 0.667, 22.947], [4.832, 6.716, 18.136], [5.341, 7.659, 22.753], [8.063, 7.672, 22.957], [2.842, 9.701, 19.539], [4.113, 0.927, 19.174], [9.2, 0.718, 19.229], [5.333, 4.164, 22.745], [2.48, 2.421, 24.757], [7.315, 7.524, 18.664], [5.433, 0.671, 20.624], [1.292, 9.577, 20.875], [2.878, 2.561, 19.645], [0.093, 7.683, 22.762], [9.788, 5.882, 21.022], [8.057, 4.173, 22.945], [3.924, 5.916, 23.228], [7.727, 2.419, 24.756], [9.175, 5.922, 23.241], [1.336, 4.171, 24.335], [3.242, 5.858, 18.944], [5.339, 0.661, 22.75], [2.171, 7.505, 19.701], [5.289, 5.91, 24.707], [5.571, 8.518, 18.036], [9.344, 9.346, 21.061], [0.433, 7.742, 20.696], [8.176, 5.826, 19.421], [5.285, 2.417, 24.704], [2.277, 5.802, 17.156], [9.458, 4.038, 18.987], [1.342, 7.672, 24.345], [1.337, 0.671, 24.339], [4.104, 5.65, 20.931], [3.926, 9.418, 23.233], [7.732, 5.915, 24.766], [9.17, 2.422, 23.231], [6.51, 9.847, 19.453], [0.042, 9.43, 24.726], [3.92, 2.418, 23.227], [4.218, 2.485, 21.154], [0.456, 5.604, 14.761], [3.689, 9.132, 17.867], [8.093, 2.472, 18.952], [6.999, 4.282, 18.755], [6.582, 4.166, 24.333], [0.164, 0.769, 20.636], [9.179, 9.422, 23.245], [2.811, 7.67, 22.95], [5.562, 4.297, 20.533], [1.402, 2.387, 21.053], [7.022, 5.65, 20.918], [8.337, 10.197, 14.863], [1.434, 0.178, 16.136], [2.378, 7.963, 14.801], [1.602, 8.558, 13.234], [5.402, 7.394, 13.752], [4.214, 3.946, 18.95], [9.151, 3.306, 15.224], [6.095, 1.551, 13.054], [1.756, 6.536, 15.69], [0.163, 9.61, 13.727], [1.702, 6.806, 10.087], [2.264, 3.45, 12.416], [9.201, 7.509, 14.427], [2.83, 8.951, 11.957]]}, "structure_after_r2SCAN": {"cell_angstrom": [10.5, 10.5, 30.0], "elements": "O Si O O O O O O Si Si O O O Si O O O Si O O Si O O O Si Si O Si Si Si Si O O O O O O Si Si O Si O Si O O O O O Si Si O O O Si O O O Si O O Si O Si O O Si Si O O O O O Hf O O O Hf O O O O O O O O O Hf O Hf O O O O O O O Hf O O O O O Hf O Hf O O O Hf O Hf Hf Hf O O O Hf O Hf Hf O O O Hf Hf O Hf O Hf O O Hf O O O Hf O Hf Hf Hf O Hf O O O Cs O Ga Cs O Cs Cs Ga O Cs Cs O O", "tags": "11000011000111110101000110110001100010001001010111000100100101010110100021211122221122221212212211122111121222221212111121122122212211111212211111111111111111", "positions_angstrom": [[8.557, 2.798, 11.544], [0.882, 1.016, 9.372], [7.84, 9.416, 5.7], [8.157, 5.403, 7.489], [1.144, 0.239, 5.947], [3.814, 4.537, 5.687], [7.082, 9.102, 10.304], [6.458, 0.977, 9.846], [5.002, 1.686, 6.222], [2.759, 5.348, 6.65], [5.724, 2.92, 5.476], [1.896, -0.007, 10.117], [4.456, 9.708, 9.971], [3.198, 10.012, 11.064], [6.98, 4.828, 11.54], [3.631, 0.547, 12.164], [7.448, 3.324, 8.998], [8.52, 4.399, 11.442], [1.737, 1.59, 8.069], [8.343, 8.471, 12.441], [8.158, 5.497, 5.862], [0.932, 2.723, 5.749], [3.029, 6.828, 6.068], [9.167, 4.887, 9.981], [10.296, 5.941, 13.61], [9.995, 9.21, 8.752], [9.7, 8.607, 10.207], [9.755, 1.685, 11.76], [6.322, 9.556, 6.266], [4.019, 7.942, 6.684], [8.679, 4.283, 8.54], [5.139, 5.781, 10.067], [9.311, 4.983, 12.721], [1.177, 5.092, 6.549], [6.14, 9.698, 7.884], [0.122, 8.522, 5.704], [8.894, 0.313, 11.417], [4.744, 5.787, 8.546], [5.435, 4.437, 5.931], [9.903, 0.354, 8.802], [5.404, 4.562, 11.157], [5.652, 0.36, 5.606], [0.051, 3.935, 6.327], [4.499, 4.622, 12.418], [9.838, 3.474, 7.721], [5.211, 3.222, 10.196], [8.956, 8.503, 7.74], [9.38, 8.654, 16.828], [8.49, 9.3, 11.087], [6.126, 2.392, 9.154], [4.578, 7.365, 8.121], [5.369, 8.294, 5.852], [9.338, 4.465, 5.373], [8.161, 9.541, 16.25], [8.583, 6.984, 5.462], [2.973, 9.179, 6.593], [0.333, 2.03, 10.514], [1.333, 9.26, 6.55], [5.412, 1.902, 7.768], [10.332, 1.761, 13.205], [9.041, 8.372, 6.118], [6.827, 8.598, 16.242], [1.845, 1.586, 6.449], [0.867, 6.529, 12.572], [5.596, 4.886, 7.493], [9.327, 8.646, 13.748], [5.966, 9.964, 9.483], [3.397, 1.702, 6.04], [8.116, 0.518, 16.957], [3.217, 5.222, 8.233], [0.969, 8.95, 8.107], [6.674, 5.241, 5.232], [7.24, 6.598, 23.944], [2.392, 3.308, 19.049], [0.696, 4.859, 24.317], [2.257, -0.191, 18.648], [9.171, 8.155, 18.768], [9.992, 1.421, 20.646], [3.138, 8.355, 24.365], [5.943, 8.347, 24.314], [3.457, 3.1, 22.541], [0.737, 3.111, 22.354], [4.778, 8.523, 20.628], [10.486, 6.61, 18.665], [3.139, 4.849, 24.358], [8.712, -0.399, 22.553], [7.238, -0.402, 23.941], [8.384, 8.352, 24.37], [0.841, 2.984, 20.25], [0.743, -0.398, 22.357], [7.302, 1.228, 20.062], [0.688, 1.362, 24.308], [3.462, -0.4, 22.549], [5.539, 5.576, 17.794], [5.993, 6.592, 22.356], [8.715, 6.605, 22.56], [3.484, 8.647, 19.123], [4.774, -0.149, 18.762], [9.915, -0.321, 18.817], [5.986, 3.097, 22.348], [3.132, 1.354, 24.359], [8.013, 6.47, 18.27], [6.069, -0.39, 20.246], [1.963, 8.522, 20.484], [3.541, 1.493, 19.23], [0.745, 6.616, 22.365], [10.432, 4.847, 20.603], [8.709, 3.106, 22.548], [4.577, 4.849, 22.831], [8.38, 1.351, 24.359], [9.827, 4.855, 22.844], [1.989, 3.104, 23.937], [3.867, 4.811, 18.53], [5.992, -0.406, 22.353], [2.812, 6.413, 19.348], [5.942, 4.843, 24.309], [6.208, 7.42, 17.79], [10.0, 8.302, 20.659], [1.082, 6.704, 20.303], [8.812, 4.788, 19.092], [5.938, 1.35, 24.306], [2.889, 4.962, 16.7], [10.112, 3.011, 18.603], [1.995, 6.605, 23.947], [1.989, -0.396, 23.942], [4.716, 4.575, 20.512], [4.578, 8.35, 22.836], [8.384, 4.848, 24.368], [9.822, 1.355, 22.834], [7.198, 8.782, 19.139], [0.694, 8.363, 24.328], [4.573, 1.351, 22.83], [4.841, 1.418, 20.748], [0.562, 5.163, 14.808], [4.322, 7.945, 17.524], [8.756, 1.441, 18.764], [7.648, 3.24, 18.425], [7.235, 3.099, 23.936], [0.848, -0.293, 20.249], [9.831, 8.355, 22.848], [3.463, 6.603, 22.552], [6.19, 3.253, 20.144], [2.054, 1.343, 20.635], [7.636, 4.628, 20.559], [8.543, 9.746, 14.652], [1.233, -0.056, 15.93], [2.482, 7.519, 14.716], [1.756, 8.057, 13.107], [5.424, 7.216, 13.747], [4.856, 2.881, 18.518], [8.82, 3.133, 15.37], [6.182, 1.221, 13.013], [2.06, 5.997, 15.581], [0.306, 9.159, 13.41], [1.307, 6.392, 9.927], [2.461, 2.888, 13.445], [9.372, 7.107, 14.299], [2.792, 8.54, 11.689]]}, "run_times": ["melt and quench of 2 cells with the learned potential PET-MAD, 64 runs (158 atoms): 3,193 to 6,081 s each on 4 vCPUs (AMD EPYC).", "r²SCAN relaxation, 125 runs (158 atoms): 126 to 1,366 s each on 16 vCPUs (AMD EPYC, Intel Xeon).", "HSE06 single point, 4 runs (158 atoms): 643 to 978 s each on 16 vCPUs (AMD EPYC, Intel Xeon)."]}